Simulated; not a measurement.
{"kind": "a ferroelectric domain wall's energy and its barrier to moving", "material": "ZnO", "phase": "wurtzite (P6₃mc), whose non-polar parent has flat hexagonal layers. That phase is assumed, and needn't be the stable one, nor switch in practice", "condition": "a bulk crystal strained across its polar axis, by +4% in both directions, with c relaxed, as in a film", "wall": "180° wall on (31-40), an IDB* with a kink every 3½ cells, whose step moves those kinks", "method": "Plane-wave PAW DFT at 0 K, with no applied field and no zero-point energy, in our DFT code, whose builds are named with the runs below. The main method is r²SCAN+rVV10, on whose forces the structures were relaxed. The periodic cell has 140 sites and two walls, and is 28 Å long. Its first two vectors are the single domain's, and its third was free, under that domain's own stress, so that the energies are enthalpies. The two domains were joined at a plane and relaxed, from 3 starts. The learned potential PET-MAD then relaxed 15 shaken or shifted copies of one wall, and DFT tried 2 of the other forms that it found. The step is a climbing elastic band of 7 images, on which one wall moves by 0.81 Å to its next like place, everywhere at once. PET-MAD relaxed 4 starting paths, and DFT 1 of them, with steps that the potential proposed. All that was done again in r²SCAN and PBEsol, each from its own relaxed crystal. The values in LDA and HSE06 are single points on the main method's structures, stretched to each one's own lattice, which tend to agree better than separate relaxations would. Our DFT code's energies are on a 4×2×1 k-mesh through Γ, where the relaxations had it shifted, at a cutoff of 540 eV (510 in HSE06). Its search for lower electronic states was on for each of those points, which were closed shells, without spin. A real wall moves far more easily, by small nuclei and with the help of heat.", "numerical_checks": "In a few early wurtzites and PbTiO₃, VASP's wall energies and barriers on the same structures lay within 3% of these. In 19 walls a search three times as wide changed no energy by over 0.1%, and lowered no barrier by over 3.4 mJ/m² (7%). In short cells of 17 wurtzites and PbTiO₃ the RPA's wall energies lay 3 to 14% over r²SCAN's, and its barriers within 9%. In AgI, CuI and CuBr its energies were 25 to 290% higher, and its barriers up to 41%. In nine fluorites its energies lay within 3%, but for the Pbca wall's, which were about 10 mJ/m² (35 to 71%) lower, and its barriers were up to 54% higher. In longer cells GaN's values moved by under 1%, and the energy and barrier of PbTiO₃'s 90° wall by 1.5 and 11%.", "series": ["The 180° wall on (31-40), an IDB* with a kink every 3½ cells, whose step moves those kinks, in bulk ZnO that is strained across its polar axis, changing the biaxial strain"], "lab_check": "No measured barrier or binding energy was found, nor any directly measured wall energy, so those are unchecked. The main method met five of six marks on walls' structure and gap, which were set beforehand. At GaN's (10-10) wall one domain's Ga layers lie 7.5 pm along c from the other's N layers, against a measured 8 ± 1 (7% less), and the wall expands by 4.7 pm, against 0 ± 4, which is the miss (1.7% of the planes' spacing; Labat et al., doi:10.1021/acsnano.5b03857). That plane is lower than (11-20), as is seen. The gap there is unchanged within 0.4%, where luminescence suggests a fall of 0.55% (arXiv:1607.04036). That met its mark only barely, so small changes of a gap shouldn't be trusted. In GaN with 31% Sc, the steps between facing columns are 2% larger for the metals, and 15% smaller for N, than those imaged in a film that its authors modelled at that share (arXiv:2312.08645).", "wall_energy_mJ_per_m2": {"r²SCAN+rVV10": 143.5, "r²SCAN": 134.3, "PBEsol": 131.1, "LDA": 150.2, "HSE06": 123.7}, "barrier_to_one_step_mJ_per_m2": {"r²SCAN+rVV10": 31.2, "r²SCAN": 32.5, "PBEsol": 32.9, "LDA": 35.8, "HSE06": 35.2}, "agreement": "The methods agree on the sign of the wall's energy, and span 18% of the largest value. The methods agree on the sign of the barrier, and span 13% of the largest value.", "frame": "The wall lies in the xy plane, with the domain A above it and B below, and a step moves it upwards, so that B grows. From the non-polar parent, A's cations are shifted against its anions towards +x, and B's towards −x, and at a 90° wall both towards +z as well. A row is a line of atoms along x.", "in_r²SCAN+rVV10": {"single_domain": {"lattice_Å": {"a": 3.355, "c": 4.947}, "tensile_stress_GPa": {"a": 7.7, "c": 0.0}, "change_of_polarisation_as_the_wall_passes_by_Berry_phases_µC_per_cm2": 133.6}, "expansion_across_the_wall_pm": 5, "offset_of_A's_cation_lattice_from_B's_along_x_and_y_pm": [54, 0], "rows_across_the_wall": {"columns": "element, height above the wall (Å), shift along x (Å) from the middle of its three anions in the basal plane and the two along c", "rows": ["Zn -6.6 -0.474", "Zn -6.3 -0.474", "Zn -5.8 -0.474", "Zn -5.5 -0.474", "Zn -5.0 -0.475", "Zn -4.7 -0.473", "Zn -4.2 -0.476", "Zn -3.9 -0.474", "Zn -3.4 -0.475", "Zn -3.1 -0.466", "Zn -2.6 -0.466", "Zn -2.3 -0.457", "Zn -1.7 -0.353", "Zn -1.5 -0.458", "Zn -0.9 -0.351", "Zn -0.7 -0.343", "Zn -0.1 -0.342", "Zn 0.1 0.342", "Zn 0.7 0.343", "Zn 0.9 0.351", "Zn 1.5 0.458", "Zn 1.7 0.353", "Zn 2.3 0.457", "Zn 2.6 0.466", "Zn 3.1 0.466", "Zn 3.4 0.475", "Zn 3.9 0.474", "Zn 4.2 0.476", "Zn 4.7 0.473", "Zn 5.0 0.475", "Zn 5.5 0.473", "Zn 5.8 0.474", "Zn 6.3 0.474", "Zn 6.6 0.474", "Zn 7.1 0.474"]}, "bonds_and_charges": {"about": "An ion's neighbours are the counter-ions within 1.27 times the mean of its three shortest bonds.", "in_a_domain": {"Zn": {"ions_by_number_of_neighbours": {"4": 2}, "shortest_mean_longest_bond_Å": [1.994, 1.995, 1.999], "least_and_most_Bader_charge": [1.29, 1.29]}, "O": {"least_and_most_Bader_charge": [-1.29, -1.29]}}, "within_2.9_Å_of_the_wall": {"Zn": {"ions_by_number_of_neighbours": {"4": 14}, "shortest_mean_longest_bond_Å": [1.969, 1.999, 2.063], "least_and_most_Bader_charge": [1.29, 1.29]}, "O": {"least_and_most_Bader_charge": [-1.3, -1.29]}}, "the_same_at_the_top_of_the_step": {"Zn": {"ions_by_number_of_neighbours": {"4": 15}, "shortest_mean_longest_bond_Å": [1.961, 2.003, 2.316], "least_and_most_Bader_charge": [1.29, 1.29]}, "O": {"least_and_most_Bader_charge": [-1.3, -1.29]}}}, "step": {"wall's_area_in_the_cell_Å2": 59.8, "images'_energies_meV": [0, 35, 96, 117, 115, 117, 98, 39, 0], "share_of_the_step's_dipole_by_formal_charges": [0.0, 0.13, 0.27, 0.41, 0.51, 0.59, 0.72, 0.86, 1.0], "furthest_move": "Zn, by 0.46 Å", "order": "The cell's 2 moving rows go one after another.", "field_that_would_tilt_every_image_below_the_start_to_first_order_MV_per_cm": 8.9}}, "in_r²SCAN": {"lattice_Å": {"a": 3.365, "c": 4.975}, "tensile_stress_GPa": {"a": 7.9, "c": 0.0}, "change_of_polarisation_as_the_wall_passes_by_Berry_phases_µC_per_cm2": 135.1}, "in_PBEsol": {"lattice_Å": {"a": 3.359, "c": 4.982}, "tensile_stress_GPa": {"a": 7.7, "c": 0.0}, "change_of_polarisation_as_the_wall_passes_by_Berry_phases_µC_per_cm2": 137.0}, "band_edges": {"about": "On the k-mesh, with the potentials lined up in the middles of the domains.", "r²SCAN+rVV10": {"gap_of_a_single_domain_eV": 1.242, "gap_of_the_cell_with_walls_eV": 1.237, "shifts_of_its_valence_and_conduction_edges_eV": [0.01, 0.01]}, "HSE06": {"gap_of_a_single_domain_eV": 2.5, "gap_of_the_cell_with_walls_eV": 2.498, "shifts_of_its_valence_and_conduction_edges_eV": [0.01, 0.01]}}, "structure_in_r²SCAN+rVV10": {"about": "The atoms within 5.5 Å of the plane where the domains were joined, in Å.", "cell": [[4.947, 0.0, 0.0], [0.0, 12.097, 0.0], [0.0, 6.978, 28.302]], "atoms": ["Zn 2.281 2.227 -4.998", "O 0.282 2.228 -4.994", "Zn -0.192 9.205 -4.722", "O 2.756 9.203 -4.724", "Zn 2.280 -1.033 -4.193", "O 0.281 -1.031 -4.186", "Zn -0.193 5.950 -3.920", "O 2.755 5.946 -3.920", "Zn 2.280 7.806 -3.384", "O 0.281 7.809 -3.378", "Zn -0.188 2.691 -3.109", "O 2.756 2.693 -3.117", "Zn 2.285 4.551 -2.573", "O 0.282 4.553 -2.576", "Zn -0.184 -0.565 -2.299", "O 2.756 -0.568 -2.311", "Zn 2.316 1.291 -1.790", "O 0.259 1.295 -1.776", "Zn -0.185 8.279 -1.492", "O 2.756 8.274 -1.502", "Zn 2.317 10.131 -0.977", "O 0.260 10.136 -0.964", "Zn -0.153 5.039 -0.704", "O 2.732 5.024 -0.699", "Zn 2.321 6.875 -0.166", "O 0.258 6.885 -0.153", "Zn 0.304 1.765 0.166", "O 2.366 1.755 0.154", "Zn 2.778 3.601 0.704", "O -0.107 3.616 0.699", "Zn 0.308 10.605 0.978", "O 2.365 10.601 0.965", "Zn 2.810 0.361 1.493", "O -0.131 0.367 1.503", "Zn 0.309 7.349 1.790", "O 2.366 7.346 1.776", "Zn 2.809 9.205 2.301", "O -0.131 9.209 2.312", "Zn 0.340 4.089 2.572", "O 2.343 4.087 2.576", "Zn 2.813 5.949 3.109", "O -0.131 5.947 3.117", "Zn 0.345 0.834 3.385", "O 2.344 0.831 3.379", "Zn 2.818 2.690 3.920", "O -0.130 2.694 3.920", "Zn 0.345 9.674 4.194", "O 2.344 9.671 4.188", "Zn 2.817 11.532 4.723", "O -0.131 11.534 4.726", "Zn 0.344 6.413 4.998", "O 2.343 6.412 4.994"]}, "run_times": ["r²SCAN+rVV10 relaxation of the unit cell in our DFT code, with starts or steps proposed by the learned potential PET-MAD, and its Berry phases, 2 runs (4 atoms): 22 to 23 s each on 8 vCPUs (AMD EPYC).", "r²SCAN+rVV10 relaxations and elastic bands of a clean wall in our DFT code, with starts or steps proposed by the learned potential PET-MAD (140 atoms): 2,275 s on 8 vCPUs (AMD EPYC).", "r²SCAN+rVV10 single points in our DFT code, with a search for lower electronic states (140 atoms): 246 s on 8 vCPUs (AMD EPYC).", "LDA relaxation of the unit cell in our DFT code, with starts or steps proposed by the learned potential PET-MAD, and its Berry phases, 2 runs (4 atoms): 22 to 38 s each on 8 vCPUs (AMD EPYC).", "LDA single points in our DFT code, with a search for lower electronic states (140 atoms): 129 s on 8 vCPUs (AMD EPYC).", "HSE06 relaxation of the unit cell in our DFT code, with starts or steps proposed by the learned potential PET-MAD, 2 runs (4 atoms): 25 to 32 s each on 8 vCPUs (AMD EPYC).", "HSE06 single points in our DFT code, with a search for lower electronic states (140 atoms): 71 s on one H100.", "r²SCAN relaxation of the unit cell in our DFT code, with starts or steps proposed by the learned potential PET-MAD, and its Berry phases, 2 runs (4 atoms): 23 to 30 s each on 8 vCPUs (AMD EPYC).", "r²SCAN relaxations and elastic bands of a clean wall in our DFT code, with starts or steps proposed by the learned potential PET-MAD (140 atoms): 2,728 s on 8 vCPUs (AMD EPYC).", "r²SCAN single points in our DFT code, with a search for lower electronic states (140 atoms): 175 s on 8 vCPUs (AMD EPYC).", "PBEsol relaxation of the unit cell in our DFT code, with starts or steps proposed by the learned potential PET-MAD, and its Berry phases, 2 runs (4 atoms): 19 to 24 s each on 8 vCPUs (AMD EPYC).", "PBEsol relaxations and elastic bands of a clean wall in our DFT code, with starts or steps proposed by the learned potential PET-MAD (140 atoms): 1,291 s on 8 vCPUs (AMD EPYC).", "PBEsol single points in our DFT code, with a search for lower electronic states (140 atoms): 167 s on 8 vCPUs (AMD EPYC)."]}